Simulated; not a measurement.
{"formula": "CoRhIr6", "space_group": "P4/mmm", "property": "Bader charges", "method": {"name": "r²SCAN, with Bader's analysis of the density", "program": "our DFT code", "known_error": "In our tests on over 100 crystals, our DFT code's and VASP's mean charges of an element differed by 0.01 e in the median, and by about 0.3 e at most, in perchlorates, where our DFT code's match a calculation with all the electrons."}, "notes": ["Sites are numbered by element in the order of the structure's list, and are given only where an element's atoms differ by 0.05 e or more.", "A Bader charge is not an oxidation state: in a salt it's usually smaller, and in an alloy it also counts how the atoms share the space.", "Our own script averages the atoms' charges, and gives any maximum of the density on a bond between two like atoms of a non-metal or metalloid to those atoms.", "Electrons between the atoms, as in an electride, count as an atom's unless the density has a maximum there.", "The values leave out spin–orbit coupling.", "The remaining notes are on the crystal's structure and ground state.", "r²SCAN puts the magnetic metals Cr, Fe and Co too low in energy beside many of their compounds, so one that has been made can seem unstable, most of all where that element is among its competing phases.", "r²SCAN can give a metal moments that are too large, or that the real one lacks, and can choose the wrong order."], "values": {"mean_charges_e": {"Co": 0.62, "Rh": 0.19, "Ir": -0.13}, "charges_of_unlike_sites_e": {"Ir1": -0.19, "Ir2": -0.08, "Ir3": -0.13}, "mean_basin_volumes_Å3": {"Co": 9.3, "Rh": 12.5, "Ir": 14.8}}, "structure": {"cell": {"a": 3.812, "c": 7.602}, "sites": [["Co", "1a", 0, 0, 0], ["Rh", "1b", 0, 0, 0.5], ["Ir", "1c", 0.5, 0.5, 0], ["Ir", "1d", 0.5, 0.5, 0.5], ["Ir", "4i", 0, 0.5, 0.2476]], "relaxed_in": "r²SCAN", "starting_structure": "a calculated one from the Alexandria database"}, "ground_state": {"method": "r²SCAN", "program": "our DFT code", "energy_above_hull_meV_per_atom": 27, "magnetic_order": "antiferromagnetic"}, "run_times": {"this_property": ["Our DFT code, r²SCAN single point with Bader charges (16 atoms, 400 k-points, spin-polarised): 43 s on 16 vCPUs (AMD EPYC)."]}}